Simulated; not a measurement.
{"formula": "KFeP2O7", "space_group": "P2_1/c", "property": "effective masses", "method": {"name": "r²SCAN+U without spin–orbit coupling or phonons, as the bare bands' conductivity masses, averaged over each edge's carriers at 300 K", "program": "The DFT code and BoltzTraP2 26.3.1"}, "notes": ["A carrier's mass is the harmonic mean over directions.", "The distance to the next band is the least at one k-point, among the states within 0.1 eV of the edge.", "The moments are held in their order, which a real crystal may have lost at 300 K. Another order, even of nearly the same energy, can halve or double a heavy mass.", "Values are capped at 50 mₑ. A heavier mass is only rough, and the interpolation's noise can make it far too light.", "These masses can depend strongly on the U, and with the same U two codes differed by a quarter in one of our tests. Real carriers in such a crystal may hop as small polarons, which are left out.", "Coordinates of k are in the reciprocal axes of the conventional cell.", "The remaining notes are on the crystal's structure and ground state.", "In our tests on oxides, the gap in r²SCAN with a U missed measured ones by 0.5 eV on average, and was about as often too wide as too narrow.", "r²SCAN+U can choose the wrong magnetic order, or give one to a crystal that really has none."], "caution": "Some of these results are doubtful; see the notes after them.", "values": {"electron_mass_mₑ": "over 50", "electron_masses_by_direction_mₑ": {"at 4° from [101]": 22, "at 10° from [10−1]": "over 50", "along b": "over 50"}, "electron_density_of_states_mass_mₑ": 24, "effective_density_of_conduction_states_at_300_K_per_cm3": 2.9e+21, "conduction_bottom_at": "zone-boundary point k = (0, 0.5, 0.5)", "distance_to_the_next_conduction_band_of_its_spin_eV": 0.0, "hole_mass_mₑ": 4.9, "hole_masses_by_direction_mₑ": {"at 17° from the normal to the ab plane": 4.0, "along b": 4.8, "at 17° from a": 6.2}, "hole_density_of_states_mass_mₑ": 4.4, "effective_density_of_valence_states_at_300_K_per_cm3": 2.3e+20, "valence_top_at": "zone-boundary point k = (0.5, 0, 0)", "distance_to_the_next_valence_band_of_its_spin_eV": 0.07}, "structure": {"cell": {"a": 7.361, "b": 10.065, "c": 8.238, "beta": 106.59}, "sites": [["K", "4e", 0.1758, 0.1776, 0.0539], ["Fe", "4e", 0.2355, 0.5993, 0.2607], ["P", "4e", 0.1333, 0.5967, 0.8304], ["P", "4e", 0.4426, 0.6381, 0.6918], ["O", "4e", 0.0025, 0.0065, 0.2218], ["O", "4e", 0.0798, 0.7341, 0.7538], ["O", "4e", 0.1428, 0.5911, 0.0141], ["O", "4e", 0.3206, 0.6074, 0.5144], ["O", "4e", 0.3421, 0.562, 0.8164], ["O", "4e", 0.3588, 0.0808, 0.7677], ["O", "4e", 0.4533, 0.7155, 0.2416]], "relaxed_in": "r²SCAN+U (U = 2.5 eV on Fe)", "starting_structure": "a measured one from the Crystallography Open Database"}, "ground_state": {"method": "r²SCAN+U", "program": "dft", "energy_above_hull_meV_per_atom": 0, "magnetic_order": "antiferromagnetic"}, "notes_on_the_results": {"notes": ["The conduction band comes within 0.02 eV of its bottom at the zone-boundary point k = (0.5, 0, 0) too.", "Electrons, whose edge lies at the zone-boundary point k = (0, 0.5, 0.5): 22.5 mₑ at 4° from [101], 220 at 10° from [10−1] and 5000 along b, with a harmonic mean of 61. Their band comes within 0.02 eV of that edge at the zone-boundary point k = (0.5, 0, 0), where the gap counts as direct. Their density-of-states mass, with all bands and valleys, is 23.7 mₑ. At the edge's own wavevector, the next band of its spin lies 0.03 eV higher. Among the states within 0.1 eV of the edge, that vertical distance falls to zero."], "on_the_method": {"known_error": "We have no test on magnets or on bands as narrow as its electrons' and holes', whose masses depend strongly on the functional and the U, and whose real carriers often hop as small polarons."}}, "run_times": {"this_property": ["r²SCAN+U single point with band energies, 6 runs (44 atoms, 72 k-points, spin-polarised): from 43 s (bands at 1 k-point) to 3.3 min (bands at 320 k-points) on 16 vCPUs (AMD EPYC), summing to 13 min.", "BoltzTraP2, band interpolation and Boltzmann transport (44 atoms, 26 bands, 568 irreducible k-points): 9 s on 4 vCPUs (Intel Xeon).", "Together these used 3.5 vCPU-hours."]}}